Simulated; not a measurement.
{"formula": "Cu2HgSiTe4", "space_group": "I-42m", "property": "point defect", "of": {"defect": "Si vacancy"}, "method": {"name": "r²SCAN+rVV10 supercell at one k-point, searched from several starting structures in PBEsol, corrected for its size, and set against HSE06's band edges, with the energies of the states that are stable or nearly so from a larger supercell of 128 atoms", "program": "VASP 6.6.1, with our DFT code for the band edges and the permittivity, and pydefect 0.10.1 for the correction", "known_error": "This sort of defect wasn't checked systematically, but donors' levels deeper than 0.1 eV were 0.4 eV from measured ones on average, and anion vacancies' 0.6 eV; formation energies were 0.5 eV off for Schottky and Frenkel pairs, nearly all in halides, and a like calculation of neutral oxygen vacancies was 0.8 eV off; those tests had no larger supercell."}, "notes": ["At a charge of −2 or above, the vacancy's holes can bond the anions around it in many ways. So further starting structures brought those anions together, or moved one towards the empty site. The most promising new structures, if any, were also relaxed in r²SCAN+rVV10, and count where it finds them clearly lower. A still lower one isn't ruled out.", "The remaining notes are on the crystal's structure and ground state.", "The ground state's two gaps alone don't show whether spin–orbit coupling has inverted the bands.", "r²SCAN+rVV10 puts Cu's and Ag's filled d levels too high, so such a compound's gap is typically 0.6 to 1.1 eV too narrow, and can close.", "With spin–orbit coupling a gap in r²SCAN+rVV10 is usually too narrow, unless the bands are inverted, so it needn't be nearer the real one than the gap without."], "caution": "Some of these results are doubtful; see the notes after them.", "structure": {"cell": {"a": 6.116, "c": 11.78}, "sites": [["Cu", "4d", 0, 0.5, 0.25], ["Hg", "2a", 0, 0, 0], ["Si", "2b", 0, 0, 0.5], ["Te", "8i", 0.2295, 0.2295, 0.3646]], "relaxed_in": "r²SCAN+rVV10", "starting_structure": "a calculated one from the Materials Project"}, "values": {"host_band_gap_eV": 0.84, "stable_charges": null, "transition_levels": [{"charges": "-1/-2", "above_valence_band_eV": null, "below_conduction_band_eV": null}, {"charges": "-2/-3", "above_valence_band_eV": null, "below_conduction_band_eV": null}], "formation_energy_with_fermi_level_at_valence_band_top_eV": {"+2": 1.78, "0": 2.12, "-1": null, "-2": null, "-3": 3.4, "-4": 5.07}, "formation_energy_with_fermi_level_in_mid_gap_eV": null, "growth_for_these_energies": {"favours_the_defect": "most", "chemical_potentials_from_elements_at_0_K_eV": {"Si": -0.12}, "in_equilibrium_with": ["solid HgTe from the Materials Project", "solid Cu₃SiTe₄ from Alexandria", "solid Hg₂SiTe₄ (structure by analogy)"]}, "opposite_growth": {"chemical_potentials_from_elements_at_0_K_eV": {"Si": -0.08}, "in_equilibrium_with": ["solid Cu₄Si from our own calculations", "solid Cu₃SiTe₄ from Alexandria", "solid Hg₂SiTe₄ (structure by analogy)"], "adds_to_formation_energy_eV": 0.04}, "unpaired_electrons": {"-2": 2, "-3": 1}}, "ground_state": {"method": "r²SCAN+rVV10", "program": "our DFT code", "energy_above_hull_meV_per_atom": 0, "magnetic_order": "none"}, "notes_on_the_results": {"notes": ["Charges from +2 to −4 were calculated, in a supercell of 48 atoms whose images lie 11.3 Å apart. There, at one mean-value k-point, away from Γ, VASP relaxed 36 defect structures with PBEsol, and then, with r²SCAN+rVV10, the best at each charge that the defect held. A relaxation stops, often at its first step in the second functional, once it is predicted to gain under 4 meV more in the first or 8 meV in the second, and that gain is counted. One that runs out of steps may have up to 50 meV left. The size correction (after Kumagai and Oba) uses a static permittivity of 13.5 to 16.0 by axis, from our DFT code's perturbation theory with r²SCAN. That functional gives this crystal a direct gap of only 0.36 eV, so the permittivity is a rough one, from a coarse k-mesh that avoids the points of high symmetry.", "Aligned by the mean electrostatic potential, HSE06's valence-band top lies 0.41 eV below r²SCAN+rVV10's, and its conduction-band bottom 0.14 eV above r²SCAN+rVV10's, whose gap is 0.30 eV with the supercell's settings. These values leave out spin–orbit coupling, which narrows the ground state's gap by 0.16 eV. Unless it is said below, a deep level stays put while those edges move, so its depth changes by that edge's shift.", "With r²SCAN+rVV10, VASP also relaxed the states that are stable or nearly so in a larger supercell, of 128 atoms whose images lie 17.0 Å apart, and corrected them likewise. That changed their energies by +0.10 eV at +2, +0.08 eV at +1, +0.36 eV at 0, +0.37 eV at −1, −0.01 eV at −2 and −0.06 eV at −3. The results include those changes, while the structures, the relaxation that follows a capture and any other state's energy are the first cell's. Counting from the valence-band top, the first cell alone gave (+2/0) at 0.04 eV; (0/−2) at 0.56 eV; (−2/−3) at 0.57 eV. Not all of that is settled. A still larger cell might move (+2/0) and the formation energy by up to as much again, either way.", "The level (−1/−2) isn't given: a further hole may well be held like the one before it, but this method can't show how deeply. At a charge of −2 the hole has a wide orbital made of the band's own states, so that hole's energy is counted from the valence-band top, and moves with it from r²SCAN to HSE06. It isn't clear whether one of its orbitals shifts with a band edge from r²SCAN to HSE06, which leaves its donor level, its formation energy and its level (−2/−3) unsettled.", "At a charge of −3, with one unpaired electron, its 4 nearest Te (at first 2.55 Å away) move about 0.2 Å inwards. At a charge of −2, with two unpaired electrons and 37% of the atoms' spin on four Te, its 4 nearest Te (at first 2.55 Å away) move about 0.2 Å inwards. At a charge of 0, one Hg atom nearby moves 2.4 Å, and then has 2 Cu at 2.69 Å and 1 Te at 3.24 Å, and 4 atoms have between them formed 3 Te–Te bonds of 2.84 to 2.88 Å. At a charge of +2, one Te atom nearby moves 2.1 Å, into the empty site, and then has 3 Te at 2.88 Å.", "The following capture's numbers are only for information, and aren't settled, since the energy of one of its two charges isn't. At a charge of +1 the defect can capture a hole from the valence-band top, which frees 0.45 eV. The atoms then move, by 16.2 amu^½ Å in mass-weighted distance, and give 0.01 eV to phonons, so the emission peaks at 0.44 eV. They relax too little within the cell for the phonons' energy to be told from noise, but by a classical estimate the band is 0.05 eV wide at half its height at 300 K. As it came, that energy is 10 meV, for a Huang–Rhys factor of 1.0, which is only for information. The two states' parabolas cross 4.8 eV up, which is the classical barrier to capture without light. Any error in HSE06's gap passes into these energies. This capture is at the level (+2/+1), 0.45 eV above the valence-band top and 0.40 eV below the conduction-band bottom. That isn't among the levels above, since the state at a charge of +1 misses being stable by 0.28 eV where it comes nearest. In that state, with one unpaired electron, one Te atom nearby moves 1.3 Å towards the site, and then has 1 Cu at 2.54 Å and 2 Te at 2.95 Å.", "These further numbers aren't settled. By r²SCAN+rVV10's own states, at +2, +1, 0, −1, −2, −3 and −4, (−1/−2) lies 0.10 eV inside the valence band. A carrier in a wide orbital is counted from its band edge there, and moves with it from r²SCAN to HSE06. The energy of so spread a hole depends on the cell. At its one k-point, the perfect crystal's highest filled level lies 0.16 eV below the valence-band top.", "With the Fermi level at the conduction-band bottom, Cu on Si's site and a distant vacancy of Cu together cost 1.1 eV less, so there this vacancy may turn into such a pair. The closed shell at a charge of −4 didn't come out stable, but may be, since in r²SCAN the size correction and the valence-band top's move to HSE06's come to over two thirds of its level's height. Whether a charge more positive than −1 is stable isn't known, since that turns on an energy that this method can't give.", "These numbers aren't settled, and are only for information. The charges that came out stable are +2, 0, −2 and −3. With the Fermi level at the valence-band top, the formation energy came out at 2.23 eV at a charge of +1, 2.77 eV or less at −1 and 2.87 eV at −2. A bound isn't a run's energy, but that of the next charge with a weakly bound carrier added. Counted from the valence-band top, the runs put the level (+2/0) at 0.17 eV, the level (0/−2) at 0.37 eV and the level (−2/−3) at 0.52 eV. In mid-gap the formation energy came out at 2.03 eV.", "At a charge of −4, where it isn't stable, the last carriers may be the band's own, which only so small a cell holds near the defect. The size correction reaches 2.5 eV in the first supercell, so the energy at a charge of −3 and −4 is less sure. Each charge's spin was chosen at a k-point that splits degenerate levels, and in PBEsol unless another came close there, so a higher one may be the true one. At a charge of +2 it has in effect become Te on Si's site beside a vacancy of Te. No barrier to that change was calculated, so a plain vacancy may persist, with other levels. Only the nearest neighbours are listed, so longer bonds may be left out."]}, "run_times": {"this_property": ["Our DFT code, r²SCAN single point, 2 runs (8 atoms): 7 s (75 k-points) and 16 s (200 k-points) on 4 vCPUs (AMD EPYC).", "Our DFT code, r²SCAN single point with band energies, 4 runs (8 atoms, 5×5×5 k-mesh): from 11 s (bands at 3 k-points) to 19 s (bands at 70 k-points) on 4 vCPUs (AMD EPYC), summing to 55 s.", "Our DFT code, HSE06 single point with band energies (8 atoms, 75 k-points, bands at 2 k-points): 59 s on 16 vCPUs (AMD EPYC).", "Our DFT code, HSE06 single point (8 atoms, 75 k-points): 40 s on 16 vCPUs (AMD EPYC).", "Our DFT code, r²SCAN DFPT permittivity and Born charges with their ground state (8 atoms, 75 k-points): 3.9 min on 16 vCPUs (AMD EPYC).", "Our DFT code, r²SCAN DFPT Γ-point phonons with their ground state (8 atoms, 75 k-points): 12 min on 16 vCPUs (AMD EPYC).", "pydefect, finite-size charge corrections, 42 runs: 2 to 3 s each on 4 vCPUs, summing to 91 s.", "Its runs, timed or not, include those on the perfect crystal, and any on an element, but not those behind its hull of competing phases."]}}